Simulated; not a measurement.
{"formula": "NaAu(SO4)2", "space_group": "P2_1/c", "property": "band gap under pressure", "method": {"name": "r²SCAN, from cells of slightly less and more volume with the shape and atoms relaxed, at 0 K", "program": "dft", "known_error": "In our tests of r²SCAN on nine mostly stiff crystals without moments, the gap's dE/d ln V was on average 1.0 eV from the measured one and its dE/dP 7 meV per GPa, though a soft crystal's error per GPa can be many times that."}, "notes": ["The slopes leave out spin–orbit coupling, which can change them.", "The remaining notes are on the crystal's structure and ground state.", "In our tests on compounds of Rh, Ir, Pd, Pt or Au with oxygen or a halogen, the gap in r²SCAN was typically 30 to 50% narrower than HSE06's, which may itself be too wide."], "caution": "Some of these results are doubtful; see the notes after them.", "structure": {"cell": {"a": 4.715, "b": 8.373, "c": 9.165, "beta": 114.73}, "sites": [["Na", "2a", 0, 0, 0], ["Au", "2c", 0, 0, 0.5], ["S", "4e", 0.3968, 0.2093, 0.3868], ["O", "4e", 0.2337, 0.1097, 0.2497], ["O", "4e", 0.2467, 0.7047, 0.0602], ["O", "4e", 0.3185, 0.1233, 0.8709], ["O", "4e", 0.365, 0.1404, 0.5352]], "relaxed_in": "r²SCAN", "starting_structure": "a measured one from the Crystallography Open Database"}, "values": {"gap_slope_with_pressure_meV_per_GPa": -11.8, "gap_slope_with_log_volume_eV": 0.29, "least_direct_gap_slope_with_log_volume_eV": 0.2, "hydrostatic_bulk_modulus_GPa": 24.3}, "ground_state": {"method": "r²SCAN", "program": "dft", "energy_above_hull_meV_per_atom": 0, "band_gap_eV": 2.26, "band_gap_with_spin_orbit_eV": 2.29, "magnetic_order": "none"}, "notes_on_the_results": {"notes": ["With 2% less and more volume (steps of 0.02 in ln V), and the shape and atoms relaxed, the pressure changes by +0.52 and −0.45 GPa, which is a bulk modulus of 24.3 GPa. Each 1% of volume changes a by 0.09%, b by 0.76% and c by 0.24%, and the angles too.", "The r²SCAN gap changes by −6 meV when squeezed and by +5 meV when stretched, so dE/d ln V is 0.29 eV and dE/dP is −11.8 meV per GPa.", "The least direct gap changes by −4 meV when squeezed and by +3 meV when stretched, so its dE/d ln V is 0.20 eV and its dE/dP is −8.1 meV per GPa.", "A slope of under 1 eV in the volume is within the method's error, so even its sign is unsure."]}, "run_times": {"this_property": ["r²SCAN relaxation in a fixed cell, 9 runs (24 atoms, 128 k-points): from 19 s (2 steps) to 42 s (4 steps) on 16 vCPUs (AMD EPYC), summing to 4.5 min.", "r²SCAN single point with band energies, 3 runs (24 atoms, bands at 56 k-points): from 11 s (36 k-points) to 17 s (45 k-points) on 16 vCPUs (AMD EPYC), summing to 41 s.", "Together these used 83 vCPU-minutes."]}}